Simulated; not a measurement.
{"case": "N in place of Si at the interface of SiO₂ on Si(110), abrupt model", "method": "The results below are calculated by density functional theory, and not measured. Each follows the name of its functional. The learned potential PET-MAD relaxed 297 starting structures. From its lowest, undistorted sites and displacements of the best, r²SCAN in our DFT code (PAW, 500 eV, Gaussian smearing of 0.1 eV) relaxed 36 to 0.02 eV/Å on a shifted 3×3 k-mesh, and gave the listed sites' values on 6×5. The slab has a dipole correction. Its two ends are held, at the distance that PET-MAD's relaxation or else the clean cell gave, unless r²SCAN's stress across it was over 0.3 GPa and so reset that. HSE06, also in our DFT code, ran on the whole cell at r²SCAN's structures. Its value is its difference from r²SCAN on 3×3, added to r²SCAN's. Taking that on 2×2 instead moves the energies and shifts that are given by up to 0.01 eV. For the lower density, only each region's lowest site, and any undistorted rival of a distorted one, were relaxed again by r²SCAN in a wider cell, with spin where they had it and values on 3×3. The meshes leave a change of under about 0.03 eV between the densities unresolved. A site has spin only where a moment is given, but HSE06 also allows it on the others that have no wide gap. Nothing has spin–orbit coupling.", "check_against_measurements": "This method failed its check against measurements: at Si/SiO₂, r²SCAN missed six segregation energies from silicon's interior by 0.46 eV (root mean square), binding all five donors and acceptors 0.4 to 0.5 eV too weakly, and HSE06 did no better. Four energies that involve the oxide's interior put the dopant 2.5 to 4.6 eV too high there, and five potential steps missed measured changes in the band offset, mostly at unknown densities of dopant, by 1.06 eV, against 0.64 eV for guessing no change. No measurement tested the offsets themselves, which site is lowest, or any interface but SiO₂ on Si and on SiC.", "numerical_checks": "In 13 cases at insulators, r²SCAN single points in VASP came within 0.06 eV of our DFT code's for one segregation energy each and any shift, and a finer k-mesh moved those by up to 0.03 eV. A longer search found one lower site for that energy, of N by 0.18 eV, and a form of Se in Si that only a dense sheet can take.", "limits": "This is one ordered interface at 0 K, with one dopant atom in each cell. It has no steps, dislocations, vacancies, clusters or second phases, which can dominate a real sample, and nothing tests whether so much of the dopant would dissolve.", "interface": "Calculated figures here are r²SCAN's, unless another method is named. The slab has 30 Å of Si(110), at r²SCAN's lattice constant (a = 5.444 Å), under 16 Å of SiO₂. The oxide is one small network of SiO₄ tetrahedra, of about 2.2 g/cm³ on average, which stands in for the glass but repeats with the cell. The middle of its widest cage is about 2.9 Å from the nearest atom. No bond dangles, and hydrogen closes both outer faces. The cell has six Si atoms that bond both to O and to the semiconductor, with which they are counted. They lie in one plane, and each has one O neighbour. It is from 176 networks that were annealed by switching bonds under a model of springs. Of the denser ones with this bonding, the learned potential PET-MAD picked and annealed four of low energy, and r²SCAN's energies chose among those. A real interface has many local structures, and this is only one. It was relaxed in r²SCAN with its top free, and its outer atoms at both ends are held from then on. Two dozen coolings of 3 ps with PET-MAD, which began at 700 to 1900 K, all returned to it.", "definitions": "The segregation energy is that of the cell with N on the lowest site found at the interface, less that with it on the lowest found in one side's interior, both in place of Si. It is negative where the dopant prefers the interface, which reaches from about 4.8 Å under the boundary to 3.0 Å over it. The boundary is the height at which Si, below, meets SiO₂. The energies in sites count from that lowest site at the interface. Every cell is neutral and has one dopant, so in an interior too the dopants form a sheet. Its carriers can pass to the other side, 1 to 2 nm away, so that reference isn't a bulk crystal's at a set Fermi level. The shift, or potential step, is the rise that the dopant gives to the bands of SiO₂ against those of Si, from the electrostatic potential at each side's deep atoms. N was also tried in place of O or as an interstitial, with DFT only where the potential put that near the lowest. Sites that replace different atoms are compared at the chemical potentials that the crystals Si and SiO₂ set, which is the oxygen-poor limit, with silica or germania in the quartz form.", "warnings": ["Some of these results are doubtful; see the notes after them."], "dopant_density_in_1e14_per_cm2": 1.59, "segregation_energy_eV": {"from the interior of Si": {"r2SCAN": -2.19, "HSE06": -2.28}, "from the interior of SiO₂": {"r2SCAN": null, "HSE06": null}}, "potential_step_eV": {"r2SCAN": -0.16, "HSE06": -0.16}, "lowest_site_at_the_interface": {"relaxed_in": "r2SCAN", "place": "the first atomic layer of Si", "sort": "in place of Si", "height_over_the_boundary_A": -1.1, "neighbours": "3 Si at 1.79 to 1.82 Å", "replaces_atom": 1, "moved_off_that_site_A": 0.7, "largest_move_of_another_atom_A": 1.2, "moment_muB": {"r2SCAN": 1.0}}, "partition_energy_eV": {"inside SiO₂ less inside Si": {"r2SCAN": null, "HSE06": null}}, "at_a_lower_density_in_r2SCAN": {"dopant_density_in_1e14_per_cm2": 0.8, "segregation_energy_eV": {"from the interior of Si": -2.21, "from the interior of SiO₂": null}, "potential_step_eV": -0.08, "neighbours_at_the_interface": "3 Si at 1.78 to 1.81 Å"}, "over_all_sorts_of_site_in_r2SCAN": {"lowest_sort": {"at the interface": "in place of Si", "inside Si": "as an interstitial"}, "segregation_energy_eV": {"from the interior of Si": -1.9}, "potential_step_eV": -0.16}, "sites": [{"relaxed_in": "r2SCAN", "place": "the interior of Si", "sort": "in place of Si", "height_over_the_boundary_A": -14.1, "neighbours": "3 Si at 1.83 to 1.86 Å", "replaces_atom": 44, "moved_off_that_site_A": 0.6, "moment_muB": {"r2SCAN": 1.0}, "counts_as_the_interface": false, "energy_eV": {"r2SCAN": 2.23}}, {"relaxed_in": "r2SCAN", "place": "the interior of Si", "sort": "in place of Si", "height_over_the_boundary_A": -14.1, "neighbours": "3 Si at 1.83 to 1.85 Å", "replaces_atom": 44, "moved_off_that_site_A": 0.6, "moment_muB": {"r2SCAN": 1.0}, "counts_as_the_interface": false, "energy_eV": {"r2SCAN": 2.19, "HSE06": 2.28}}, {"relaxed_in": "r2SCAN", "place": "the interior of Si", "sort": "as an interstitial", "height_over_the_boundary_A": -13.4, "neighbours": "3 Si at 1.73 to 1.77 Å", "largest_move_of_another_atom_A": 0.7, "moment_muB": {"r2SCAN": 1.0}, "counts_as_the_interface": false, "energy_eV": {"r2SCAN": 1.9}}, {"relaxed_in": "r2SCAN", "place": "the fifth atomic layer of Si", "sort": "in place of Si", "height_over_the_boundary_A": -8.4, "neighbours": "3 Si at 1.83 to 1.85 Å", "replaces_atom": 26, "moved_off_that_site_A": 0.6, "moment_muB": {"r2SCAN": 1.0}, "counts_as_the_interface": false, "energy_eV": {"r2SCAN": 2.16}}, {"relaxed_in": "r2SCAN", "place": "the third atomic layer of Si", "sort": "in place of Si", "height_over_the_boundary_A": -4.6, "neighbours": "3 Si at 1.82 to 1.84 Å", "replaces_atom": 17, "moved_off_that_site_A": 0.6, "moment_muB": {"r2SCAN": 1.0}, "counts_as_the_interface": true, "energy_eV": {"r2SCAN": 2.0}, "potential_step_eV": {"r2SCAN": -0.01}}, {"relaxed_in": "r2SCAN", "place": "the first atomic layer of Si", "sort": "in place of Si", "height_over_the_boundary_A": -1.1, "neighbours": "3 Si at 1.79 to 1.82 Å", "replaces_atom": 1, "moved_off_that_site_A": 0.7, "largest_move_of_another_atom_A": 1.2, "moment_muB": {"r2SCAN": 1.0}, "counts_as_the_interface": true, "energy_eV": {"r2SCAN": 0.0, "HSE06": 0.0}, "potential_step_eV": {"r2SCAN": -0.16, "HSE06": -0.16}}, {"relaxed_in": "r2SCAN", "place": "the interior of SiO₂", "sort": "in place of Si", "height_over_the_boundary_A": 6.2, "neighbours": "3 O at 1.21 to 1.47 Å", "replaces_atom": 116, "moved_off_that_site_A": 1.5, "largest_move_of_another_atom_A": 2.5, "moment_muB": {"r2SCAN": 1.0}, "counts_as_the_interface": false, "energy_eV": {"r2SCAN": 12.86, "HSE06": 12.87}, "raises_the_upper_ends_levels_against_the_lowers_by_eV": {"r2SCAN": -0.31}}, {"relaxed_in": "r2SCAN", "place": "the interior of SiO₂", "sort": "in place of O", "height_over_the_boundary_A": 7.1, "neighbours": "2 Si at 1.71 to 1.72 Å", "replaces_atom": 150, "moment_muB": {"r2SCAN": 1.0}, "counts_as_the_interface": false, "energy_eV": {"r2SCAN": 1.51}, "raises_the_upper_ends_levels_against_the_lowers_by_eV": {"r2SCAN": 0.35}}, {"relaxed_in": "r2SCAN", "place": "the interior of SiO₂", "sort": "in place of O", "height_over_the_boundary_A": 9.0, "neighbours": "2 Si at 1.69 Å", "replaces_atom": 157, "moment_muB": {"r2SCAN": 0.9}, "counts_as_the_interface": false, "energy_eV": {"r2SCAN": 1.55}, "raises_the_upper_ends_levels_against_the_lowers_by_eV": {"r2SCAN": 0.46}}], "change_in_an_electrons_potential_energy": {"about": "In r²SCAN, with the dopant on that lowest site: the median over the other atoms in slices of 4 Å, against the deep atoms of Si.", "height_over_the_boundary_A": [-30, -27, -23, -18, -13, -9, -5, -2, 2, 6, 10, 14, 16], "eV": [0.0, 0.0, 0.0, 0.0, 0.0, 0.0, -0.01, -0.09, -0.11, -0.15, -0.16, -0.17, -0.17]}, "why_null": ["For r²SCAN's segregation energy from SiO₂, HSE06's segregation energy from SiO₂, r²SCAN's partition energy, HSE06's partition energy and the lower density's energy from SiO₂: such values for the interior of SiO₂ missed measurements by 2.5 eV or more, so the calculated energies in the oxide are given only in sites."], "structures": {"about": "Cartesian positions in Å, both relaxed in r²SCAN. The doped one has the lowest site at the interface, and began with the dopant displaced on a site that was already among the lowest. Atoms count from 1.", "cell": [[6.668, 0.0, 0.0], [0.0, 9.4299, 0.0], [0.0, 0.0, 60.9829]], "boundary_z": 37.24, "held_atoms": [91, 92, 93, 94, 95, 96, 97, 98, 99, 100, 101, 102, 104, 106, 117, 118, 125, 126, 127, 128, 137, 143, 154, 155, 166], "clean": ["Si 4.571 6.279 36.645", "Si 4.229 8.581 36.469", "Si 6.435 0.035 36.541", "Si 2.240 3.144 36.678", "Si 2.342 5.548 36.614", "Si 6.650 2.376 36.576", "Si 3.304 2.419 34.663", "Si 5.580 3.126 34.613", "Si 3.209 0.052 34.579", "Si 1.186 6.282 34.656", "Si 5.652 5.469 34.716", "Si 0.985 8.660 34.629", "Si 2.216 3.166 32.716", "Si 4.475 6.299 32.797", "Si 4.385 8.659 32.703", "Si 2.254 5.518 32.715", "Si 6.608 0.000 32.681", "Si 0.001 2.353 32.690", "Si 5.564 5.518 30.839", "Si 5.549 3.158 30.787", "Si 1.079 8.649 30.774", "Si 1.122 6.297 30.797", "Si 3.300 0.005 30.772", "Si 3.328 2.365 30.798", "Si 4.448 6.295 28.897", "Si 4.425 8.651 28.858", "Si 6.644 0.012 28.855", "Si 2.217 3.151 28.871", "Si 2.225 5.507 28.873", "Si 6.659 2.371 28.864", "Si 3.327 2.365 26.945", "Si 5.549 3.153 26.941", "Si 3.319 0.007 26.935", "Si 1.109 6.295 26.949", "Si 5.553 5.510 26.962", "Si 1.097 8.653 26.938", "Si 2.216 3.151 25.020", "Si 4.441 6.294 25.031", "Si 4.435 8.651 25.015", "Si 2.218 5.509 25.023", "Si 6.657 0.008 25.014", "Si 6.661 2.366 25.018", "Si 5.551 5.508 23.102", "Si 5.550 3.151 23.094", "Si 1.103 8.651 23.092", "Si 1.106 6.293 23.097", "Si 3.326 0.007 23.091", "Si 3.328 2.364 23.095", "Si 4.440 6.293 21.175", "Si 4.439 8.650 21.168", "Si 6.661 0.006 21.167", "Si 2.217 3.149 21.170", "Si 2.217 5.507 21.172", "Si 6.662 2.364 21.169", "Si 3.329 2.363 19.245", "Si 5.552 3.149 19.244", "Si 3.329 0.005 19.243", "Si 1.107 6.292 19.246", "Si 5.552 5.506 19.248", "Si 1.106 8.649 19.244", "Si 2.219 3.148 17.320", "Si 4.442 6.291 17.322", "Si 4.441 8.648 17.319", "Si 2.219 5.505 17.321", "Si 6.664 0.004 17.319", "Si 6.664 2.362 17.320", "Si 5.553 5.504 15.397", "Si 5.554 3.147 15.395", "Si 1.108 8.648 15.395", "Si 1.108 6.290 15.396", "Si 3.331 0.003 15.394", "Si 3.331 2.361 15.396", "Si 4.443 6.289 13.471", "Si 4.443 8.647 13.470", "Si 6.666 0.003 13.470", "Si 2.220 3.146 13.470", "Si 2.220 5.503 13.471", "Si 6.666 2.360 13.471", "Si 3.333 2.359 11.547", "Si 5.555 3.145 11.547", "Si 3.332 0.002 11.546", "Si 1.109 6.289 11.547", "Si 5.555 5.502 11.547", "Si 1.110 8.646 11.547", "Si 2.221 3.145 9.626", "Si 4.443 6.288 9.626", "Si 4.446 8.644 9.626", "Si 2.223 5.501 9.627", "Si 6.666 0.002 9.626", "Si 0.001 2.357 9.626", "Si 5.557 5.501 7.713", "Si 5.557 3.143 7.713", "Si 1.111 8.644 7.713", "Si 1.111 6.287 7.713", "Si 3.334 0.000 7.713", "Si 3.334 2.357 7.713", "H 4.857 5.996 6.500", "H 6.257 2.648 6.500", "H 0.411 9.139 6.500", "H 1.811 5.792 6.500", "H 4.034 8.935 6.500", "H 2.634 2.852 6.500", "Si 4.274 1.048 41.180", "Si 6.272 7.637 53.025", "Si 4.802 2.743 46.006", "Si 1.332 0.347 51.787", "Si 0.425 6.705 47.900", "Si 3.953 4.402 43.784", "Si 2.494 8.519 49.244", "Si 0.577 8.476 45.537", "Si 4.828 5.593 39.703", "Si 6.190 1.071 43.746", "Si 1.871 2.492 42.396", "Si 2.249 1.293 47.078", "Si 6.578 4.804 42.022", "Si 1.967 6.720 43.481", "Si 3.644 4.397 51.388", "Si 1.376 5.058 53.202", "Si 4.918 6.892 50.216", "Si 0.308 3.654 47.938", "Si 3.022 7.815 40.930", "Si 0.970 3.230 50.886", "Si 4.476 2.793 38.754", "Si 1.809 8.033 38.304", "H 2.606 0.671 52.447", "H 4.770 3.609 51.876", "H 1.354 4.396 54.510", "H 5.333 7.725 54.144", "O 3.150 8.764 37.726", "O 1.012 1.420 43.235", "O 1.479 2.662 47.446", "O 5.158 1.238 42.516", "O 6.112 6.730 49.164", "O 3.151 2.434 37.880", "O 2.795 1.695 41.339", "O 1.851 7.340 48.343", "O 2.905 5.140 52.645", "O 1.627 7.459 44.861", "O 4.143 4.142 39.559", "O 6.168 5.502 40.614", "O 6.495 7.634 46.705", "O 0.851 3.527 41.676", "O 5.483 7.236 51.678", "O 4.911 1.679 39.835", "O 5.569 3.108 47.370", "O 1.568 8.754 50.550", "O 3.301 5.856 43.693", "O 0.481 8.817 37.865", "O 3.603 1.708 46.306", "O 6.211 9.009 44.397", "O 5.806 2.084 44.934", "O 5.246 4.325 42.812", "O 2.604 0.478 48.426", "O 0.521 4.199 52.108", "O 0.326 9.074 52.838", "O 2.570 3.403 50.676", "O 1.343 0.333 46.149", "O 1.835 8.144 39.901", "O 2.863 3.289 43.377", "O 5.754 3.048 37.795", "O 0.614 5.165 47.426", "O 4.194 8.904 40.903", "O 3.713 6.426 40.514", "O 0.188 3.654 49.548", "O 2.327 7.825 42.374", "O 0.743 6.530 53.349", "O 4.311 4.130 45.334", "O 1.723 6.467 37.855", "O 0.627 1.699 51.241", "O 3.970 8.090 49.709", "O 5.160 6.146 38.209", "O 4.092 5.506 50.300", "O 0.724 5.819 42.975"], "doped": ["N 4.313 6.103 35.970", "Si 4.887 7.429 37.025", "Si 6.598 -0.322 36.349", "Si 2.355 3.044 36.500", "Si 2.621 5.490 36.247", "Si 6.683 2.159 36.418", "Si 3.336 2.264 34.501", "Si 5.555 3.077 34.532", "Si 3.234 -0.054 34.358", "Si 1.059 6.164 34.530", "Si 5.380 5.466 34.660", "Si 1.055 8.514 34.385", "Si 2.198 3.056 32.572", "Si 4.385 6.182 32.613", "Si 4.393 8.538 32.528", "Si 2.133 5.406 32.562", "Si 6.599 -0.071 32.512", "Si -0.031 2.298 32.576", "Si 5.494 5.417 30.664", "Si 5.524 3.062 30.642", "Si 1.057 8.571 30.605", "Si 1.048 6.210 30.634", "Si 3.282 -0.087 30.609", "Si 3.301 2.269 30.645", "Si 4.395 6.210 28.727", "Si 4.400 8.566 28.691", "Si 6.621 -0.073 28.686", "Si 2.187 3.068 28.720", "Si 2.170 5.426 28.714", "Si 6.631 2.284 28.712", "Si 3.297 2.290 26.789", "Si 5.521 3.076 26.788", "Si 3.292 -0.068 26.771", "Si 1.068 6.217 26.785", "Si 5.512 5.433 26.796", "Si 1.070 8.575 26.769", "Si 2.189 3.081 24.862", "Si 4.407 6.225 24.866", "Si 4.408 8.582 24.850", "Si 2.184 5.438 24.860", "Si 6.631 -0.061 24.849", "Si 6.633 2.296 24.860", "Si 5.523 5.446 22.938", "Si 5.525 3.089 22.936", "Si 1.078 8.589 22.927", "Si 1.078 6.231 22.934", "Si 3.301 -0.055 22.928", "Si 3.302 2.302 22.935", "Si 4.416 6.238 21.011", "Si 4.416 8.596 21.004", "Si 6.639 -0.048 21.004", "Si 2.195 3.095 21.010", "Si 2.193 5.452 21.009", "Si 6.639 2.310 21.009", "Si 3.309 2.316 19.084", "Si 5.532 3.102 19.084", "Si 3.309 -0.042 19.081", "Si 1.087 6.245 19.084", "Si 5.531 5.459 19.085", "Si 1.086 8.603 19.080", "Si 2.202 3.108 17.159", "Si 4.425 6.252 17.160", "Si 4.424 8.609 17.156", "Si 2.201 5.466 17.159", "Si 6.647 -0.035 17.157", "Si 6.647 2.323 17.159", "Si 5.539 5.473 15.234", "Si 5.540 3.115 15.234", "Si 1.094 8.616 15.232", "Si 1.095 6.258 15.234", "Si 3.317 -0.028 15.232", "Si 3.317 2.329 15.234", "Si 4.433 6.265 13.309", "Si 4.432 8.623 13.308", "Si 6.655 -0.021 13.308", "Si 2.210 3.122 13.309", "Si 2.209 5.479 13.309", "Si 6.655 2.336 13.309", "Si 3.326 2.343 11.386", "Si 5.547 3.129 11.386", "Si 3.325 -0.014 11.385", "Si 1.102 6.272 11.386", "Si 5.548 5.486 11.386", "Si 1.103 8.629 11.385", "Si 2.216 3.136 9.465", "Si 4.439 6.279 9.465", "Si 4.441 8.635 9.464", "Si 2.219 5.492 9.464", "Si 6.662 -0.007 9.465", "Si -0.004 2.348 9.465", "Si 5.557 5.501 7.551", "Si 5.557 3.143 7.551", "Si 1.111 8.644 7.551", "Si 1.111 6.287 7.551", "Si 3.334 0.000 7.551", "Si 3.334 2.357 7.551", "H 4.857 5.996 6.338", "H 6.257 2.648 6.338", "H 0.411 9.139 6.338", "H 1.811 5.792 6.338", "H 4.034 8.935 6.338", "H 2.634 2.852 6.338", "Si 4.262 1.136 41.174", "Si 6.272 7.637 53.025", "Si 4.773 2.800 46.011", "Si 1.332 0.347 51.787", "Si 0.436 6.710 47.890", "Si 3.980 4.462 43.785", "Si 2.499 8.529 49.243", "Si 0.591 8.507 45.515", "Si 5.079 5.787 39.644", "Si 6.167 1.098 43.768", "Si 1.885 2.500 42.480", "Si 2.236 1.315 47.094", "Si 6.630 4.833 42.047", "Si 2.008 6.797 43.416", "Si 3.644 4.397 51.388", "Si 1.376 5.058 53.202", "Si 4.921 6.895 50.212", "Si 0.285 3.665 47.958", "Si 3.144 7.813 40.838", "Si 0.966 3.232 50.887", "Si 4.587 2.893 38.635", "Si 2.154 7.812 38.085", "H 2.606 0.671 52.447", "H 4.770 3.609 51.876", "H 1.354 4.396 54.510", "H 5.333 7.725 54.144", "O 3.599 8.313 37.525", "O 1.013 1.449 43.330", "O 1.450 2.662 47.489", "O 5.171 1.235 42.506", "O 6.104 6.757 49.141", "O 3.254 2.483 37.792", "O 2.756 1.671 41.413", "O 1.856 7.351 48.340", "O 2.905 5.140 52.645", "O 1.687 7.594 44.768", "O 4.419 4.432 39.074", "O 6.348 5.478 40.591", "O 6.541 7.602 46.653", "O 0.882 3.537 41.761", "O 5.483 7.236 51.678", "O 4.855 1.980 39.939", "O 5.544 3.139 47.380", "O 1.564 8.761 50.543", "O 3.321 5.911 43.665", "O 1.010 8.775 37.543", "O 3.564 1.777 46.305", "O 6.178 9.038 44.420", "O 5.755 2.122 44.932", "O 5.267 4.389 42.802", "O 2.627 0.485 48.423", "O 0.521 4.199 52.108", "O 0.326 9.074 52.838", "O 2.565 3.411 50.668", "O 1.318 0.360 46.175", "O 2.037 7.931 39.679", "O 2.915 3.311 43.411", "O 5.917 2.767 37.735", "O 0.624 5.165 47.442", "O 4.207 9.017 40.750", "O 3.957 6.443 40.606", "O 0.159 3.665 49.567", "O 2.366 7.844 42.243", "O 0.743 6.530 53.349", "O 4.333 4.209 45.343", "O 2.067 6.255 37.603", "O 0.628 1.700 51.241", "O 3.968 8.094 49.719", "O 5.502 6.738 38.397", "O 4.104 5.504 50.300", "O 0.747 5.881 42.991"]}, "notes_on_the_results": {"warnings": ["Inside Si, r²SCAN puts N 0.29 eV lower as an interstitial, so the main value from there isn't counted from its lowest site."]}, "run_times": ["r²SCAN relaxation in our DFT code, 55 runs (173 to 346 atoms): 79 to 1,915 s each on 16 vCPUs (AMD EPYC).", "search of the dopant's sites with the learned potential PET-MAD (173 atoms): 951 s on 16 vCPUs (AMD EPYC).", "r²SCAN single point in our DFT code, 17 runs (2 to 346 atoms): 4 to 298 s each on 16 vCPUs (AMD EPYC).", "r²SCAN single point in our DFT code, 12 runs (173 to 346 atoms): 279 to 756 s each on 32 vCPUs (AMD EPYC).", "HSE06 single point in our DFT code, 4 runs (173 atoms): 134 to 199 s each on 32 vCPUs (AMD EPYC).", "HSE06 single point in our DFT code, 3 runs (173 atoms): 207 to 505 s each on 60 vCPUs (Intel Xeon).", "HSE06 single point in our DFT code (173 atoms): 112 s on 16 vCPUs (AMD EPYC).", "r²SCAN relaxation in our DFT code, 3 runs (346 atoms): 486 to 998 s each on 32 vCPUs (AMD EPYC).", "r²SCAN band edges of a bulk crystal in our DFT code, 2 runs (2 atoms): 4 to 5 s each on 16 vCPUs (AMD EPYC).", "HSE06 band edges of a bulk crystal in our DFT code (2 atoms): 6 s on 16 vCPUs (AMD EPYC)."]}